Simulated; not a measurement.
{"step": "CH3C(O)2CHC(CH)O* → CH3C(O)2CHC(C)O* + H*", "face": "Mo(110)", "about": "Part of a network of reactions for the thermal atomic layer deposition of Mo on itself. The slab was cut from the crystal at rev-vdW-DF2's lattice (a = 3.149 Å), and is 6.7 Å thick, with its lowest 50% of atoms held. In rev-vdW-DF2's tests of this slab with Cl, CO and an adatom, a finer k-mesh than the energies' moved an energy of adsorption by up to 0.03 eV (1.5%), a wider cell (where the site was the same) by 0.02 eV (0.8%), and more held layers by 0.02 eV (0.9%), where the percentages are of those energies' mean size. ", "method": "Plane-wave PAW DFT in our DFT code. rev-vdW-DF2 made the structures and vibrations, from starts that learned potentials proposed, and r²SCAN+rVV10, optB88-vdW and RPBE are single points on those structures. optB88-vdW is close kin to rev-vdW-DF2, so their agreement shows little, and RPBE has no dispersion, so it binds large fragments too weakly. A star marks what is adsorbed. Each fragment is alone in its cell on a clean face, where a film that grows is crowded and rough. Energies are electronic, with no zero-point energy unless they say so. The slab is Mo64, with its lowest 32 atoms held, in a cell of 1.12 nm² by 25 Å, with a dipole correction. Its k-mesh is 2×2 shifted for structures and 3×3 for energies, which are extrapolated from a Gaussian smearing of 0.2 eV. Each energy had a search for lower electronic states. rev-vdW-DF2's also tested for a magnet, and the other methods have spin only where it found one. Wavenumbers are with the slab held still, so by the reduced mass the stretch of a bond to one of its atoms is too low, by up to about half where that atom is much the lighter. Reactants and products are each at their lowest found, and apart, from runs that aren't among those timed here. Atoms count as bonded within 1.22 times the sum of their covalent radii plus 0.1 Å, and hollows of different stacking aren't told apart.", "search": "The learned potential PET-MAD began 18 scans and 40 guesses with the bonds half made, and refined the lowest, which it also tried at 24 other places. Another learned potential climbed from 32 copies of the lowest tops. DFT tried 4 of the lowest paths, and a lower one may exist. Moves between sites and conformers are taken to be faster than the step. One calculator jumped between all these structures, which is the likely cause of any warning on its trajectory's energy.", "known_errors": ["Against 15 barriers of small molecules on Ru, Rh, Ir and NiAl, derived from measurements (three are those of functionals that match molecular beams, one of them RPBE), the mean absolute error was 0.41 eV (46% of the mean size) in rev-vdW-DF2, 0.50 (55%) in r²SCAN+rVV10, 0.35 (39%) in optB88-vdW and 0.16 (18%) in RPBE. On average rev-vdW-DF2 put the 7 from the gas 0.56 eV (77%) too low, the 5 splittings on the surface 0.29 eV (31%) too low and the 3 recombinations 0.28 eV (22%) too high. In rev-vdW-DF2, 29 differences between them of over 0.2 eV (0.87 on average) were 58% off, and 86% had the right sign. So rev-vdW-DF2 missed our pass mark (0.2 eV and 25%, with differences under 50% off and 85% right in sign). RPBE met it. Trends between faces are barely tested. No measured case had a halogen, a precursor or a large ligand, or was on Mo or a silicide.", "A random 162 steps were searched again on PET-MAD alone, about three times as hard and from another seed. In rev-vdW-DF2 its top was over 0.1 eV lower (about 14% of a typical barrier) in 24, and that much higher in 11. Only 10 of the lower ones were converged saddles that lead to the products, and those were at most 0.5 eV lower.", "As a test of the program alone, VASP made r²SCAN+rVV10 single points on the same structures for 1099 steps of smaller fragments without spin. Its barriers differed from our DFT code's by a mean 0.004 eV (0.6% of their mean size), and by at most 0.03."], "outcome": "The top is a saddle that was converged on DFT's forces, with a negative curvature along its mode. DFT relaxations from its two sides gave the structures before and after it. Those could stop at 0.05 eV/Å, so either may be a shelf and no true minimum.", "top_above_the_reactants_eV": {"rev-vdW-DF2": 0.86, "r²SCAN+rVV10": 0.8, "optB88-vdW": 0.89, "RPBE": 1.0, "range": "0.20 eV, 23% of their mean size (0.09 eV without RPBE)"}, "reaction_energy_eV": {"rev-vdW-DF2": -0.32, "r²SCAN+rVV10": -0.39, "optB88-vdW": -0.3, "RPBE": -0.28, "range": "0.11 eV, 34% of their mean size (0.09 eV without RPBE)", "signs": "agree"}, "rates": {"about": "By transition-state theory, at kT/h over the highest in free energy of the top and the two sides, with no tunnelling, diffusion or count of equivalent paths. Where two fragments meet, a constant is per site, and is to be multiplied by both coverages. The adsorbate's atoms vibrate harmonically on a rigid slab, with imaginary modes and those under 50 cm⁻¹ raised to that, which understates the entropy of what is loosely bound.", "°C": [200, 300, 400], "forward": {"rev-vdW-DF2_zero_point_change_to_the_top_eV": -0.12, "rev-vdW-DF2_prefactor_over_the_top_at_300_°C_per_s": "1.2e+13", "log10_rate_constant_per_s": {"rev-vdW-DF2": [5.1, 6.6, 7.6], "r²SCAN+rVV10": [5.7, 7.1, 8.0], "optB88-vdW": [4.8, 6.3, 7.4], "RPBE": [3.6, 5.3, 6.5], "range": [2.1, 1.8, 1.5], "range_without_RPBE": [0.9, 0.8, 0.6]}}, "backward": {"rev-vdW-DF2_zero_point_change_to_the_top_eV": -0.05, "rev-vdW-DF2_prefactor_over_the_top_at_300_°C_per_s": "1.5e+13", "log10_rate_constant_per_s": {"rev-vdW-DF2": [1.1, 3.2, 4.8], "r²SCAN+rVV10": [0.9, 3.1, 4.7], "optB88-vdW": [1.0, 3.2, 4.7], "RPBE": [0.0, 2.4, 4.0], "range": [1.1, 0.8, 0.8], "range_without_RPBE": [0.2, 0.1, 0.1]}}}, "in_rev-vdW-DF2": {"apart": {"CH3C(O)2CHC(CH)O*": "C to 3 Mo; C to 2 Mo; O to 2 Mo (×3); C to 1 Mo", "CH3C(O)2CHC(C)O*": "C to 4 Mo; C to 2 Mo; O to 2 Mo (×3); C to 1 Mo", "H*": "H to 3 Mo"}, "along_the_path": {"before": {"eV_against_the_top_on_the_structures_mesh": -0.6, "parting_C1–H2_Å": 1.12, "bonded": "C to 3 Mo; C to 1 Mo (×2); O to 2 Mo (×2); O to 3 Mo"}, "top": {"eV_against_the_top_on_the_structures_mesh": 0.0, "parting_C1–H2_Å": 1.64, "bonded": "C to 3 Mo; H to 1 Mo; C to 1 Mo (×2); O to 2 Mo (×2); O to 3 Mo"}, "after": {"eV_against_the_top_on_the_structures_mesh": -0.86, "parting_C1–H2_Å": 2.67, "bonded": "C to 3 Mo; H to 3 Mo; C to 1 Mo (×2); O to 2 Mo (×2); O to 3 Mo"}}, "at_the_top": {"bonds_to_the_slab_Å": {"C1–Mo(s)": [2.02, 2.2, 2.2], "H2–Mo(s)": [1.81], "C3–Mo(s)": [2.29], "O4–Mo(s)": [2.14, 2.32], "C5–Mo(s)": [2.36], "O12–Mo(s)": [2.12, 2.19, 2.22], "O13–Mo(s)": [2.2, 2.21]}, "own_bonds_Å": {"C1–C3": 1.42, "C3–O4": 1.4, "C3–C5": 1.43, "C5–C7": 1.52, "C7–C8": 1.51, "C7–O12": 1.47, "C7–O13": 1.42}, "bader_charge_e": -2.81, "bader_charges_e": {"C1": -0.72, "C3": 0.4, "O4": -1.05, "C5": -0.2, "C7": 0.87, "C8": 0.04, "O12": -1.11, "O13": -1.06}, "work_function_eV": {"clean": 4.84, "with_it": 4.36}, "d_band_centre_of_the_bonded_atoms_when_clean_eV": -0.21, "largest_move_of_a_slab_atom_Å": 0.18, "wavenumbers_cm-1": "1061i 133 142 203 220 242 254 292 313 366 380 383 414 441 475 517 585 604 625 648 692 785 844 901 945 1042 1079 1091 1182 1310 1353 1389 1423 1424 1580 2953 3032 3037 3039", "structure_Å": "C1 0.00 0.00 1.37; H2 -1.57 0.32 1.71; C3 0.81 -0.97 2.00; O4 2.17 -0.63 1.83; C5 0.56 -2.35 2.22; H6 1.42 -2.94 2.57; C7 -0.76 -3.09 2.36; C8 -1.43 -3.13 3.71; H9 -2.37 -3.71 3.65; H10 -1.65 -2.11 4.05; H11 -0.76 -3.61 4.43; O12 -1.66 -2.48 1.36; O13 -0.56 -4.39 1.82; Mo(s) -1.21 0.95 0.05; Mo(s) -0.05 -1.74 0.03; Mo(s) 1.61 0.84 0.13; Mo(s) 2.72 -1.73 0.08; Mo(s) -1.96 -4.26 0.12; Mo(s) -3.03 -1.61 0.00; Mo(s) 0.81 -4.40 0.10"}}, "run_times": ["a search for a fragment's poses with the learned potential PET-MAD (77 atoms): 445 s on 16 vCPUs (AMD EPYC).", "a search for a step's saddles with the learned potential PET-MAD (77 atoms): 257 s on 16 vCPUs (AMD EPYC).", "rev-vdW-DF2 search for a saddle and its ends in our DFT code, with the learned potential PET-MAD choosing the steps, 2 runs (77 atoms): 288 to 835 s each on 16 vCPUs (AMD EPYC, Intel Xeon).", "rev-vdW-DF2 relaxation of a slab in our DFT code (64 atoms): 29 s on 16 vCPUs (AMD EPYC).", "rev-vdW-DF2 single point on a slab in our DFT code, with a search for lower electronic states, 3 runs (64 to 77 atoms): 20 to 541 s each on 16 vCPUs (AMD EPYC, Intel Xeon).", "r²SCAN+rVV10 single point on a slab in our DFT code, with a search for lower electronic states, 2 runs (64 to 77 atoms): 166 to 179 s each on 16 vCPUs (AMD EPYC).", "optB88-vdW single point on a slab in our DFT code, with a search for lower electronic states, 2 runs (64 to 77 atoms): 41 to 129 s each on 16 vCPUs (AMD EPYC).", "RPBE single point on a slab in our DFT code, with a search for lower electronic states, 2 runs (64 to 77 atoms): 45 to 53 s each on 16 vCPUs (AMD EPYC).", "searches for saddles and their ends with a learned potential, and not DFT (77 atoms): 20 s on one shared H100.", "rev-vdW-DF2 force constants of an adsorbate by finite differences in our DFT code, 3 runs (77 atoms): 392 to 543 s each on 16 vCPUs (AMD EPYC, Intel Xeon)."]}